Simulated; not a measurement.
{"material": "amorphous SiO₂/largely crystalline HfO₂ with an oxide layer of 75% Sr and 25% Sn", "family": "dipole layers between amorphous silica and largely crystalline hafnia", "design": {"dopant": "Sr", "codopant": "Sn", "share": 25}, "added_cations_1e14_per_cm2": {"Sn": 1.81, "Sr": 5.44}, "method": "Learned potentials made this structure. NEP89 quenched the two films, and PET-MAD relaxed them, and then, with every mass set to 25 u, melted the middle of the stack at 5000 K, held it at 3200 K for 4.5 ps, cooled it to 1400 K in 9 ps and then to 100 K, and relaxed it. r²SCAN at 500 eV (PAW, Γ point, dipole correction) then relaxed it for up to 12 steps, towards 0.12 eV/Å. Atoms tagged 0 stayed where the potentials put them, and those tagged 2 moved as one body. The undoped stacks' and crystalline oxides' values were calculated beforehand in the DFT code, with the same PAW files. A threshold shift is the vacuum step of a blank, which is the same stack with a layer of HfO₂, less this stack's.", "check_against_measurements": "This method missed its check: for six elements, differences between mean shifts were 0.32 V off, where 0.25 was allowed and predicting no change gives 0.44. That supports a large change's direction, and not its size. The other quantities are unchecked. No measured shift was compared for Sn. Measured with Sr alone, in other stacks: the most negative of five caps of unknown dose (Kirsch et al., Applied Physics Letters, 2008), whose shifts were 0.25 to 0.6 V in size (Sivasubramani et al., VLSI Symposium 2007).", "limits": "There is no silicon channel, gate metal or fixed charge, and the layer was put at the interface by hand. The potentials have no explicit long-range electrostatics. PET-MAD's energies favour large dipoles more than r²SCAN's do, so it probably exaggerates differences between layers. The slab's free faces can set its gap. The melt's height is fixed by an assumed volume for each oxide, which the added thickness mostly repeats.", "note": "This is one small glass. Its step scatters from glass to glass by 0.6 to 1.2 V, depending on the layer, so only the mean of many is a prediction. A state's shares are as the DFT code divides it among the atoms, and another division would give other shares.", "zero_of_the_shifts": "The blank only adds HfO₂ to HfO₂, which should shift nothing, yet its vacuum step lies 0.26 ± 0.05 V from that of the stack with no layer, for an unknown cause. So the zero of these shifts is unsure by about that much, and those from the blank were mostly more negative than the measured ones.", "threshold_shift_of_all_cells_V": {"mean": -0.89, "standard_error": 0.088, "cells": 121, "mean_from_the_stack_with_no_layer": -0.623}, "r2SCAN": {"vacuum_step_hafnia_less_silica_eV": -1.071, "slab_gap_eV": 3.778, "highest_filled_state_shares": {"Si": 0.04, "O": 0.94, "Hf": 0.0, "Sr": 0.01, "Sn": 0.0}, "lowest_empty_state_shares": {"Si": 0.02, "O": 0.6, "Hf": 0.08, "Sr": 0.05, "Sn": 0.25}, "threshold_shift_V": -0.545, "largest_force_left_eV_per_angstrom": 0.051, "dopants": {"Sn": {"effective_coordination_number": 4.99, "oxygen_bond_angstrom": 2.041, "share_of_its_oxygens_on_Si": 0.12, "share_of_its_oxygens_on_Hf": 0.5}, "Sr": {"effective_coordination_number": 5.09, "oxygen_bond_angstrom": 2.52, "share_of_its_oxygens_on_Si": 0.48, "share_of_its_oxygens_on_Hf": 0.48}}, "Si_O_Si_bridges": 44, "oxygens_on_one_Si": 8, "O_O_bonds": 0}, "structure_from_the_learned_potentials": {"cell_angstrom": [10.5, 10.5, 29.0], "elements": "Si O Si O O O O O O Si O O O O Si Si O Si O Si O O O O Si O Si Si O O Si O O Si Si Si O O O Si O Si O O O Si Si Si Si O O O O O O O O O O O Si Si O O Si O O Si O O O O Hf O O O O O O O O O O O Hf Hf Hf O Hf O O O O O Hf Hf O O Hf O Hf O O O Hf O O O O Hf Hf O O Hf O O O O Hf Hf O O Hf Hf O O Hf O O Hf O O O Hf Hf O O O Hf O Hf O Hf O O Sr Sr O O O Sr O Sr O Sn O O Sn Sr Sr O O", "tags": "111010101100101011100001100001100000100110101101111001101110001000011100111121222112111212221112212122221211222122212111211211122111122112212222111111111111111111", "positions_angstrom": [[4.385, 9.895, 11.813], [0.053, 8.603, 12.52], [0.876, 8.68, 11.056], [9.895, 1.526, 6.266], [6.012, 2.59, 12.614], [2.95, 8.216, 5.544], [3.674, 9.11, 12.992], [3.954, 6.67, 8.969], [7.832, 4.397, 13.321], [9.842, 9.709, 13.576], [7.539, 0.433, 5.498], [5.524, 9.154, 5.469], [10.068, 3.891, 10.728], [8.316, 4.594, 7.91], [7.511, 9.422, 11.54], [4.426, 3.384, 8.792], [1.761, 2.537, 10.386], [7.269, 4.329, 9.112], [1.371, 10.226, 10.767], [0.412, 2.685, 6.809], [1.203, 8.597, 7.455], [1.874, 0.763, 8.434], [1.94, 2.366, 6.393], [7.394, 5.56, 10.176], [6.579, 6.807, 10.842], [10.326, 4.081, 6.244], [7.068, 9.426, 5.939], [8.041, 10.284, 8.539], [0.317, 2.795, 8.438], [4.107, 9.262, 10.317], [7.491, 2.836, 13.273], [9.375, 7.399, 7.49], [2.1, 6.208, 7.038], [9.219, 7.242, 5.872], [4.06, 9.236, 6.199], [2.875, 1.327, 7.244], [0.288, 0.415, 13.935], [3.12, 4.274, 8.464], [8.546, 5.795, 5.547], [9.075, 2.536, 10.781], [6.019, 9.739, 12.095], [1.636, 7.568, 6.266], [7.764, 7.791, 11.502], [5.764, 4.244, 8.439], [7.755, 3.014, 9.954], [4.544, 2.566, 11.917], [8.265, 1.59, 6.375], [4.563, 8.201, 9.175], [0.862, 3.753, 9.696], [4.596, 3.057, 10.369], [7.684, 10.131, 10.098], [0.289, 7.352, 5.339], [3.415, 0.221, 6.2], [9.982, 1.303, 10.224], [1.96, 7.559, 11.038], [9.588, 9.929, 8.203], [5.563, 6.385, 11.975], [4.048, 1.004, 11.904], [8.422, 9.994, 12.742], [7.849, 1.303, 7.953], [10.303, 8.498, 8.253], [2.657, 5.803, 8.513], [1.323, 5.317, 9.475], [7.112, 9.356, 7.571], [8.732, 4.411, 6.366], [4.313, 8.902, 7.75], [8.168, 8.371, 5.338], [1.116, 1.07, 9.885], [3.667, 3.659, 12.772], [10.342, 8.21, 9.846], [4.19, 2.051, 7.889], [7.878, 3.098, 5.873], [4.628, 9.939, 17.858], [8.628, 2.175, 12.286], [0.916, 5.744, 20.027], [6.024, 6.187, 17.825], [0.816, 4.306, 23.661], [8.324, 2.214, 17.851], [4.317, 4.306, 23.661], [0.817, 9.555, 23.662], [9.569, 1.897, 21.652], [4.378, 0.834, 19.932], [0.564, 2.548, 18.556], [7.817, 9.554, 23.661], [6.794, 2.764, 16.636], [4.538, 4.704, 18.109], [5.964, 7.34, 19.48], [4.318, 9.555, 23.661], [2.48, 7.179, 19.45], [6.068, 9.872, 21.842], [6.066, 1.899, 21.652], [9.568, 9.872, 21.841], [2.113, 2.116, 14.978], [6.294, 9.1, 18.76], [1.071, 4.453, 18.292], [2.566, 8.404, 23.232], [4.314, 7.114, 23.599], [3.913, 8.406, 19.06], [9.568, 3.155, 23.234], [2.968, 3.467, 18.806], [4.318, 5.74, 22.131], [7.819, 4.305, 23.662], [7.82, 7.113, 23.602], [4.319, 1.865, 23.609], [9.622, 6.819, 19.471], [2.567, 4.624, 21.843], [2.611, 5.902, 17.871], [0.735, 8.002, 18.698], [9.568, 4.619, 21.839], [6.068, 3.154, 23.235], [9.568, 8.404, 23.233], [7.735, 6.344, 20.026], [0.817, 7.113, 23.606], [4.319, 0.493, 22.136], [2.562, 7.15, 21.648], [4.315, 5.953, 19.95], [0.818, 1.864, 23.607], [2.821, 0.442, 17.774], [8.043, 6.248, 16.718], [10.253, 8.67, 16.818], [2.569, 1.902, 21.654], [1.125, 4.365, 16.267], [9.613, 1.16, 19.036], [2.567, 3.156, 23.236], [0.837, 0.513, 20.038], [8.733, 7.858, 17.939], [2.44, 1.549, 19.318], [6.069, 4.622, 21.844], [6.068, 7.148, 21.65], [6.205, 1.663, 19.503], [9.689, 5.293, 18.212], [5.831, 1.116, 17.586], [7.882, 0.686, 20.03], [7.819, 0.49, 22.134], [0.817, 5.742, 22.132], [10.036, 0.06, 17.441], [5.988, 3.501, 18.858], [7.818, 1.863, 23.604], [0.819, 0.492, 22.135], [4.697, 9.486, 16.01], [7.82, 5.739, 22.132], [9.571, 7.147, 21.65], [6.067, 8.405, 23.232], [2.569, 9.876, 21.844], [7.717, 4.419, 16.153], [5.824, 5.325, 14.394], [9.528, 5.877, 12.418], [7.096, 7.091, 15.272], [6.054, 7.756, 9.62], [5.027, 3.807, 16.366], [6.708, 9.362, 14.808], [9.904, 6.69, 15.88], [2.647, 10.277, 14.9], [1.09, 5.285, 13.686], [2.477, 3.872, 14.416], [7.459, 2.073, 14.753], [9.278, 9.144, 15.005], [1.354, 6.27, 15.542], [10.227, 2.028, 15.714], [3.29, 6.685, 12.584], [3.292, 5.666, 14.961], [1.535, 8.228, 15.864]]}, "structure_after_r2SCAN": {"cell_angstrom": [10.5, 10.5, 29.0], "elements": "Si O Si O O O O O O Si O O O O Si Si O Si O Si O O O O Si O Si Si O O Si O O Si Si Si O O O Si O Si O O O Si Si Si Si O O O O O O O O O O O Si Si O O Si O O Si O O O O Hf O O O O O O O O O O O Hf Hf Hf O Hf O O O O O Hf Hf O O Hf O Hf O O O Hf O O O O Hf Hf O O Hf O O O O Hf Hf O O Hf Hf O O Hf O O Hf O O O Hf Hf O O O Hf O Hf O Hf O O Sr Sr O O O Sr O Sr O Sn O O Sn Sr Sr O O", "tags": "111010101100101011100001100001100000100110101101111001101110001000011100111121222112111212221112212122221211222122212111211211122111122112212222111111111111111111", "positions_angstrom": [[4.47, 9.826, 11.788], [0.268, 8.511, 12.429], [0.983, 8.683, 10.915], [9.895, 1.526, 6.266], [6.084, 2.417, 12.517], [2.95, 8.216, 5.544], [3.674, 8.947, 12.827], [3.954, 6.67, 8.969], [7.794, 4.302, 13.242], [10.03, 9.675, 13.38], [7.539, 0.433, 5.498], [5.524, 9.154, 5.469], [10.056, 3.884, 10.698], [8.316, 4.594, 7.91], [7.55, 9.389, 11.5], [4.426, 3.384, 8.792], [1.763, 2.554, 10.384], [7.274, 4.3, 9.104], [1.386, 10.26, 10.746], [0.412, 2.685, 6.809], [1.203, 8.597, 7.455], [1.874, 0.763, 8.434], [1.94, 2.366, 6.393], [7.407, 5.517, 10.154], [6.617, 6.782, 10.76], [10.326, 4.081, 6.244], [7.068, 9.426, 5.939], [8.041, 10.284, 8.539], [0.317, 2.795, 8.438], [4.296, 9.335, 10.246], [7.537, 2.736, 13.168], [9.375, 7.399, 7.49], [2.1, 6.208, 7.038], [9.219, 7.242, 5.872], [4.06, 9.236, 6.199], [2.875, 1.327, 7.244], [0.449, 0.402, 13.711], [3.12, 4.274, 8.464], [8.546, 5.795, 5.547], [9.097, 2.538, 10.727], [6.1, 9.714, 12.166], [1.636, 7.568, 6.266], [7.775, 7.763, 11.456], [5.764, 4.244, 8.439], [7.743, 2.976, 9.933], [4.61, 2.464, 11.862], [8.265, 1.59, 6.375], [4.603, 8.182, 9.148], [0.848, 3.766, 9.701], [4.633, 2.945, 10.324], [7.638, 10.133, 10.078], [0.289, 7.352, 5.339], [3.415, 0.221, 6.2], [9.982, 1.289, 10.164], [2.153, 7.689, 10.646], [9.588, 9.929, 8.203], [5.547, 6.388, 11.857], [4.07, 0.921, 11.958], [8.594, 9.932, 12.595], [7.849, 1.303, 7.953], [10.303, 8.498, 8.253], [2.657, 5.803, 8.513], [1.342, 5.318, 9.483], [7.112, 9.356, 7.571], [8.732, 4.411, 6.366], [4.313, 8.902, 7.75], [8.168, 8.371, 5.338], [1.117, 1.095, 9.868], [3.802, 3.635, 12.656], [10.327, 8.221, 9.839], [4.19, 2.051, 7.889], [7.878, 3.098, 5.873], [4.805, 9.854, 17.528], [8.706, 2.11, 12.227], [1.137, 5.661, 19.652], [6.235, 6.101, 17.403], [1.037, 4.171, 23.264], [8.298, 2.179, 17.886], [4.539, 4.171, 23.264], [1.038, 9.42, 23.265], [9.79, 1.762, 21.255], [4.599, 0.736, 19.522], [0.704, 2.483, 18.247], [8.039, 9.419, 23.264], [6.945, 2.747, 16.403], [4.689, 4.628, 17.741], [6.165, 7.24, 19.083], [4.54, 9.419, 23.264], [2.669, 7.132, 19.101], [6.29, 9.737, 21.445], [6.287, 1.764, 21.255], [9.79, 9.736, 21.444], [2.234, 2.1, 14.762], [6.512, 8.958, 18.294], [1.23, 4.356, 17.966], [2.788, 8.269, 22.835], [4.536, 6.979, 23.202], [4.138, 8.331, 18.775], [9.79, 3.02, 22.837], [3.122, 3.412, 18.394], [4.539, 5.604, 21.734], [8.041, 4.17, 23.265], [8.041, 6.978, 23.205], [4.54, 1.73, 23.212], [9.826, 6.762, 19.134], [2.789, 4.489, 21.446], [2.72, 5.912, 17.454], [0.925, 7.99, 18.438], [9.79, 4.484, 21.442], [6.289, 3.019, 22.838], [9.79, 8.269, 22.836], [7.937, 6.227, 19.618], [1.039, 6.978, 23.209], [4.54, 0.357, 21.739], [2.783, 7.015, 21.251], [4.504, 5.849, 19.524], [1.04, 1.729, 23.21], [2.996, 0.375, 17.393], [8.28, 6.12, 16.453], [10.458, 8.668, 16.575], [2.791, 1.767, 21.256], [1.26, 4.302, 15.973], [9.792, 1.086, 18.802], [2.789, 3.021, 22.839], [1.071, 0.408, 19.654], [8.932, 7.789, 17.611], [2.659, 1.472, 18.942], [6.29, 4.487, 21.446], [6.29, 7.012, 21.253], [6.502, 1.554, 19.11], [9.886, 5.25, 17.872], [6.041, 0.989, 17.196], [8.078, 0.415, 19.686], [8.04, 0.354, 21.737], [1.039, 5.606, 21.735], [10.145, 0.067, 17.139], [6.045, 3.397, 18.493], [8.039, 1.728, 23.207], [1.041, 0.357, 21.738], [4.849, 9.321, 15.71], [8.041, 5.604, 21.735], [9.792, 7.012, 21.253], [6.289, 8.27, 22.835], [2.79, 9.741, 21.447], [8.137, 4.242, 15.972], [5.847, 5.405, 14.134], [9.386, 6.145, 13.069], [7.537, 6.929, 14.842], [6.105, 7.701, 9.518], [5.246, 3.769, 15.995], [6.978, 9.361, 14.751], [10.162, 6.643, 15.584], [2.821, 10.29, 14.647], [1.256, 5.335, 13.505], [2.544, 3.864, 14.201], [7.584, 1.917, 14.614], [9.479, 9.09, 14.799], [1.653, 6.284, 15.426], [10.367, 2.022, 15.408], [3.208, 6.572, 12.266], [3.467, 5.612, 14.773], [1.732, 8.26, 15.66]]}, "run_times": ["melt and quench of 2 cells with the learned potential PET-MAD, 64 runs (162 atoms): 2,131 to 4,715 s each on 4 vCPUs (AMD EPYC, Intel Xeon).", "r²SCAN relaxation, 127 runs (162 atoms): 116 to 2,075 s each on 16 vCPUs (AMD EPYC, Intel Xeon).", "HSE06 single point, 3 runs (162 atoms): 518 to 958 s each on 16 vCPUs (AMD EPYC)."]}